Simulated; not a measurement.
{"material": "amorphous SiO₂/largely crystalline HfO₂ with an oxide layer of 75% Nb and 25% Ta", "family": "dipole layers between amorphous silica and largely crystalline hafnia", "design": {"dopant": "Ta", "codopant": "Nb", "share": 75}, "added_cations_1e14_per_cm2": {"Nb": 5.44, "Ta": 1.81}, "method": "Learned potentials made this structure. NEP89 quenched the two films, and PET-MAD relaxed them, and then, with every mass set to 25 u, melted the middle of the stack at 5000 K, held it at 3200 K for 4.5 ps, cooled it to 1400 K in 9 ps and then to 100 K, and relaxed it. r²SCAN at 500 eV (PAW, Γ point, dipole correction) then relaxed it for up to 12 steps, towards 0.12 eV/Å. Atoms tagged 0 stayed where the potentials put them, and those tagged 2 moved as one body. The undoped stacks' and crystalline oxides' values were calculated beforehand in the DFT code, with the same PAW files. A threshold shift is the vacuum step of a blank, which is the same stack with a layer of HfO₂, less this stack's.", "check_against_measurements": "This method missed its check: for six elements, differences between mean shifts were 0.32 V off, where 0.25 was allowed and predicting no change gives 0.44. That supports a large change's direction, and not its size. The other quantities are unchecked. No measured shift was compared for Nb.", "limits": "There is no silicon channel, gate metal or fixed charge, and the layer was put at the interface by hand. The potentials have no explicit long-range electrostatics. PET-MAD's energies favour large dipoles more than r²SCAN's do, so it probably exaggerates differences between layers. The slab's free faces can set its gap. The melt's height is fixed by an assumed volume for each oxide, which the added thickness mostly repeats.", "note": "This is one small glass. Its step scatters from glass to glass by 0.6 to 1.2 V, depending on the layer, so only the mean of many is a prediction. A state's shares are as the DFT code divides it among the atoms, and another division would give other shares.", "zero_of_the_shifts": "The blank only adds HfO₂ to HfO₂, which should shift nothing, yet its vacuum step lies 0.26 ± 0.05 V from that of the stack with no layer, for an unknown cause. So the zero of these shifts is unsure by about that much, and those from the blank were mostly more negative than the measured ones.", "threshold_shift_of_all_cells_V": {"mean": -0.292, "standard_error": 0.065, "cells": 128, "mean_from_the_stack_with_no_layer": -0.027}, "r2SCAN": {"vacuum_step_hafnia_less_silica_eV": -1.537, "slab_gap_eV": 3.03, "highest_filled_state_shares": {"O": 0.96, "Si": 0.03, "Hf": 0.01, "Ta": 0.0, "Nb": 0.0}, "lowest_empty_state_shares": {"O": 0.31, "Si": 0.0, "Hf": 0.04, "Ta": 0.01, "Nb": 0.63}, "threshold_shift_V": -0.14, "largest_force_left_eV_per_angstrom": 0.058, "dopants": {"Nb": {"effective_coordination_number": 4.61, "oxygen_bond_angstrom": 1.913, "share_of_its_oxygens_on_Si": 0.23, "share_of_its_oxygens_on_Hf": 0.5}, "Ta": {"effective_coordination_number": 4.86, "oxygen_bond_angstrom": 1.941, "share_of_its_oxygens_on_Si": 0.0, "share_of_its_oxygens_on_Hf": 0.7}}, "Si_O_Si_bridges": 43, "oxygens_on_one_Si": 10, "O_O_bonds": 0}, "structure_from_the_learned_potentials": {"cell_angstrom": [10.5, 10.5, 30.0], "elements": "O O O O Si O O Si Si Si O O Si O O O O Si Si O O O O O Si Si O Si O O O O O Si Si Si O Si Si Si Si O O O O O O Si O O O O O O O O O O Si Si Si O O Si O O Si O O O Si O O O Hf O O Hf O O O Hf O O Hf O Hf Hf O O O O Hf Hf Hf O O O Hf Hf O O O O O O O Hf Hf Hf Hf O O Hf Hf O O O O Hf O O Hf Hf O Hf O Hf O O O Hf O O O O O O Hf O O O O O O O O O Ta O Nb Nb O O O Nb O Nb O O O O O O Nb O O Ta Nb O O O", "tags": "0100101111100111011011101001101010000000011100100110101000010000011011102121121212222122211211122112222222111111122211111211211212121212222212111111111111111111111111111111", "positions_angstrom": [[6.782, 2.084, 7.547], [8.887, 8.557, 10.806], [2.41, 1.189, 8.344], [6.141, 0.869, 5.307], [2.264, 6.939, 11.18], [6.708, 7.78, 6.576], [7.934, 9.554, 13.076], [10.46, 0.938, 11.488], [10.289, 5.496, 9.858], [6.997, 9.834, 14.36], [1.218, 4.216, 13.324], [4.824, 8.987, 5.428], [7.979, 6.825, 6.994], [5.232, 2.469, 11.997], [5.106, 5.65, 10.061], [0.963, 6.564, 10.272], [10.348, 5.186, 8.229], [2.457, 0.456, 9.778], [8.117, 7.462, 9.9], [9.706, 1.882, 7.95], [1.363, 1.096, 10.759], [6.242, 8.364, 14.558], [8.796, 6.029, 10.28], [5.014, 4.557, 7.744], [4.798, 2.097, 10.501], [10.426, 5.354, 6.614], [1.465, 5.712, 6.162], [10.429, 3.762, 12.469], [2.114, 9.41, 9.393], [2.702, 5.34, 8.439], [10.452, 4.245, 10.916], [10.083, 3.88, 6.057], [10.256, 2.158, 12.51], [9.359, 0.531, 8.784], [7.016, 2.098, 5.934], [4.957, 0.007, 6.035], [5.346, 5.989, 5.486], [6.513, 0.741, 8.404], [1.21, 9.049, 8.067], [5.143, 7.518, 6.095], [9.977, 2.309, 6.403], [6.525, 7.684, 10.261], [10.364, 10.074, 12.327], [2.805, 5.527, 11.815], [9.336, 6.486, 6.118], [7.905, 10.429, 8.422], [3.832, 0.774, 10.507], [2.366, 6.455, 7.312], [0.948, 1.643, 6.068], [4.525, 6.822, 15.988], [6.105, 1.398, 9.808], [7.331, 5.355, 7.183], [9.791, 7.707, 13.235], [8.602, 1.874, 5.594], [4.056, 3.367, 9.757], [1.222, 7.476, 7.858], [6.362, 3.542, 5.534], [3.753, 7.246, 6.958], [2.174, 0.802, 6.748], [5.139, 7.035, 10.856], [5.979, 4.816, 6.464], [10.334, 9.829, 8.343], [5.356, 10.391, 7.633], [4.13, 4.898, 9.06], [1.809, 9.721, 6.72], [3.634, 7.617, 10.537], [2.676, 4.94, 13.349], [3.577, 0.885, 5.928], [9.328, 0.934, 10.339], [5.219, 6.896, 12.478], [9.211, 8.941, 12.343], [8.545, 7.534, 8.313], [7.56, 5.57, 22.866], [6.801, 0.849, 18.254], [2.308, 6.689, 23.163], [8.865, 4.49, 16.542], [7.83, 4.841, 19.144], [9.31, 1.438, 23.164], [0.665, 0.713, 19.257], [7.557, 8.096, 22.674], [3.318, 5.628, 18.27], [4.058, 4.106, 24.263], [4.05, 2.849, 22.68], [5.808, 8.062, 24.626], [2.307, 1.44, 23.164], [3.98, 2.486, 18.271], [5.81, 6.688, 23.158], [4.057, 9.355, 24.261], [2.31, 5.255, 24.693], [3.708, 9.027, 14.117], [0.286, 8.144, 19.543], [0.555, 8.096, 22.677], [7.356, 6.653, 19.727], [7.783, 9.482, 17.711], [4.128, 2.465, 20.423], [5.811, 5.254, 24.686], [0.556, 2.846, 22.682], [3.757, 7.992, 19.546], [4.858, 0.5, 17.717], [5.809, 1.438, 23.163], [9.309, 2.811, 24.634], [2.306, 8.062, 24.632], [5.808, 0.002, 24.689], [2.309, 0.004, 24.69], [4.058, 0.323, 22.871], [7.558, 2.846, 22.679], [5.097, 4.161, 20.316], [4.157, 5.847, 20.179], [7.721, 1.298, 20.05], [0.806, 2.571, 20.373], [3.773, 9.366, 20.906], [0.021, 7.076, 15.752], [8.918, 2.353, 18.64], [0.558, 9.351, 24.262], [7.559, 9.35, 24.26], [9.309, 0.001, 24.691], [9.107, 6.693, 20.998], [9.546, 1.359, 21.078], [2.322, 6.422, 21.068], [4.96, 2.281, 13.911], [5.807, 9.02, 17.842], [7.559, 0.321, 22.872], [0.043, 1.127, 17.3], [0.441, 6.227, 20.389], [9.307, 8.059, 24.629], [0.068, 9.862, 20.587], [2.376, 1.59, 21.142], [7.56, 4.104, 24.259], [3.134, 1.199, 13.736], [9.307, 5.253, 24.688], [5.95, 1.527, 21.003], [0.559, 4.103, 24.266], [5.596, 6.572, 18.573], [5.807, 2.814, 24.631], [5.789, 6.807, 21.051], [0.559, 0.32, 22.871], [0.56, 5.568, 22.873], [2.307, 2.813, 24.636], [9.31, 6.687, 23.16], [4.05, 8.098, 22.677], [4.401, 1.279, 15.899], [4.057, 5.572, 22.872], [6.752, 3.105, 14.824], [3.702, 9.52, 16.848], [2.537, 6.366, 14.237], [1.748, 7.922, 12.345], [9.408, 1.913, 15.765], [1.949, 9.527, 21.077], [0.267, 7.744, 17.495], [10.205, 4.29, 20.257], [0.988, 7.715, 14.116], [4.649, 7.517, 14.206], [0.76, 3.075, 18.144], [0.094, 5.88, 18.348], [10.004, 9.622, 17.334], [2.939, 0.142, 15.178], [1.319, 9.33, 14.832], [4.236, 7.69, 17.642], [6.026, 0.525, 13.979], [8.304, 7.623, 18.229], [2.431, 3.823, 20.038], [7.741, 9.976, 15.793], [3.91, 4.063, 13.83], [9.17, 4.19, 13.456], [8.524, 3.375, 15.048], [2.058, 7.766, 17.424], [1.669, 1.001, 16.314], [9.382, 4.203, 18.38], [2.681, 3.879, 17.819], [4.182, 0.33, 19.618], [2.375, 3.986, 16.137], [8.459, 9.97, 19.737]]}, "structure_after_r2SCAN": {"cell_angstrom": [10.5, 10.5, 30.0], "elements": "O O O O Si O O Si Si Si O O Si O O O O Si Si O O O O O Si Si O Si O O O O O Si Si Si O Si Si Si Si O O O O O O Si O O O O O O O O O O Si Si Si O O Si O O Si O O O Si O O O Hf O O Hf O O O Hf O O Hf O Hf Hf O O O O Hf Hf Hf O O O Hf Hf O O O O O O O Hf Hf Hf Hf O O Hf Hf O O O O Hf O O Hf Hf O Hf O Hf O O O Hf O O O O O O Hf O O O O O O O O O Ta O Nb Nb O O O Nb O Nb O O O O O O Nb O O Ta Nb O O O", "tags": "0100101111100111011011101001101010000000011100100110101000010000011011102121121212222122211211122112222222111111122211111211211212121212222212111111111111111111111111111111", "positions_angstrom": [[6.782, 2.084, 7.547], [8.802, 8.629, 10.786], [2.41, 1.189, 8.344], [6.141, 0.869, 5.307], [2.231, 7.052, 11.113], [6.708, 7.78, 6.576], [7.954, 9.786, 13.04], [10.463, 1.028, 11.455], [10.277, 5.547, 9.839], [6.955, 10.06, 14.278], [1.186, 4.324, 13.322], [4.824, 8.987, 5.428], [7.979, 6.825, 6.994], [5.206, 2.6, 11.935], [5.068, 5.634, 10.107], [0.915, 6.656, 10.242], [10.348, 5.186, 8.229], [2.454, 0.474, 9.78], [8.093, 7.488, 9.887], [9.706, 1.882, 7.95], [1.362, 1.17, 10.724], [6.22, 8.578, 14.443], [8.788, 6.071, 10.294], [5.014, 4.557, 7.744], [4.782, 2.118, 10.471], [10.426, 5.354, 6.614], [1.465, 5.712, 6.162], [10.43, 3.848, 12.433], [2.092, 9.427, 9.408], [2.702, 5.34, 8.439], [10.488, 4.298, 10.878], [10.083, 3.88, 6.057], [10.273, 2.243, 12.486], [9.359, 0.531, 8.784], [7.016, 2.098, 5.934], [4.957, 0.007, 6.035], [5.346, 5.989, 5.486], [6.513, 0.741, 8.404], [1.21, 9.049, 8.067], [5.143, 7.518, 6.095], [9.977, 2.309, 6.403], [6.49, 7.685, 10.189], [10.374, 10.146, 12.265], [2.735, 5.666, 11.81], [9.336, 6.486, 6.118], [7.905, 10.429, 8.422], [3.825, 0.785, 10.525], [2.366, 6.455, 7.312], [0.948, 1.643, 6.068], [4.431, 7.161, 15.939], [6.092, 1.399, 9.804], [7.331, 5.355, 7.183], [9.763, 7.829, 13.172], [8.602, 1.874, 5.594], [4.021, 3.358, 9.711], [1.222, 7.476, 7.858], [6.362, 3.542, 5.534], [3.753, 7.246, 6.958], [2.174, 0.802, 6.748], [5.101, 7.07, 10.806], [5.979, 4.816, 6.464], [10.334, 9.829, 8.343], [5.356, 10.391, 7.633], [4.13, 4.898, 9.06], [1.809, 9.721, 6.72], [3.612, 7.644, 10.418], [2.606, 5.12, 13.355], [3.577, 0.885, 5.928], [9.314, 0.986, 10.326], [5.148, 7.036, 12.43], [9.17, 9.069, 12.294], [8.545, 7.534, 8.313], [7.383, 5.966, 22.766], [6.661, 1.239, 18.166], [2.131, 7.085, 23.063], [8.759, 4.838, 16.409], [7.699, 5.214, 19.017], [9.133, 1.833, 23.064], [0.531, 1.095, 19.16], [7.381, 8.492, 22.574], [3.176, 6.017, 18.177], [3.881, 4.501, 24.163], [3.873, 3.244, 22.58], [5.631, 8.457, 24.526], [2.131, 1.836, 23.064], [3.852, 2.87, 18.159], [5.633, 7.083, 23.058], [3.88, 9.75, 24.161], [2.134, 5.651, 24.593], [3.662, 9.249, 14.038], [0.134, 8.54, 19.458], [0.378, 8.491, 22.577], [7.195, 7.001, 19.642], [7.647, 9.837, 17.656], [3.963, 2.846, 20.314], [5.634, 5.649, 24.586], [0.379, 3.242, 22.582], [3.627, 8.377, 19.478], [4.728, 0.885, 17.623], [5.632, 1.834, 23.063], [9.132, 3.206, 24.534], [2.129, 8.458, 24.532], [5.631, 0.398, 24.589], [2.132, 0.4, 24.59], [3.881, 0.719, 22.771], [7.381, 3.241, 22.579], [4.94, 4.541, 20.216], [3.98, 6.222, 20.1], [7.572, 1.694, 19.944], [0.636, 2.958, 20.264], [3.62, 9.774, 20.817], [-0.018, 7.409, 15.679], [8.808, 2.744, 18.573], [0.381, 9.747, 24.162], [7.382, 9.746, 24.16], [9.132, 0.396, 24.591], [8.931, 7.074, 20.901], [9.392, 1.753, 20.982], [2.145, 6.807, 20.969], [4.91, 2.503, 13.848], [5.677, 9.392, 17.802], [7.382, 0.717, 22.772], [-0.032, 1.474, 17.191], [0.267, 6.63, 20.294], [9.131, 8.455, 24.529], [-0.079, 10.252, 20.491], [2.199, 1.981, 21.042], [7.383, 4.5, 24.159], [3.07, 1.437, 13.615], [9.13, 5.649, 24.588], [5.783, 1.896, 20.9], [0.382, 4.498, 24.166], [5.453, 6.942, 18.496], [5.63, 3.209, 24.531], [5.623, 7.175, 20.962], [0.382, 0.715, 22.771], [0.384, 5.964, 22.773], [2.13, 3.208, 24.536], [9.133, 7.083, 23.06], [3.873, 8.494, 22.577], [4.305, 1.616, 15.785], [3.88, 5.968, 22.772], [6.661, 3.392, 14.731], [3.617, 9.88, 16.74], [2.427, 6.564, 14.203], [1.749, 8.095, 12.246], [9.282, 2.216, 15.689], [1.799, 9.916, 21.004], [0.156, 8.132, 17.395], [10.073, 4.688, 20.141], [0.973, 7.964, 14.016], [4.614, 7.751, 14.137], [0.634, 3.456, 18.007], [-0.042, 6.274, 18.246], [9.886, 9.985, 17.239], [2.841, 0.404, 15.064], [1.273, 9.618, 14.705], [4.106, 8.057, 17.579], [5.961, 0.731, 13.904], [8.15, 7.983, 18.156], [2.283, 4.197, 19.92], [7.644, 10.245, 15.726], [3.886, 4.295, 13.814], [9.13, 4.333, 13.332], [8.426, 3.674, 14.958], [1.951, 8.182, 17.378], [1.583, 1.298, 16.205], [9.256, 4.59, 18.257], [2.549, 4.259, 17.712], [4.0, 0.724, 19.505], [2.292, 4.363, 16.024], [8.319, 10.363, 19.652]]}, "run_times": ["melt and quench of 2 cells with the learned potential PET-MAD, 64 runs (172 atoms): 2,526 to 6,703 s each on 4 vCPUs (AMD EPYC, Intel Xeon).", "r²SCAN relaxation, 128 runs (172 atoms): 105 to 1,336 s each on 16 vCPUs (AMD EPYC, Intel Xeon).", "HSE06 single point, 4 runs (172 atoms): 536 to 884 s each on 16 vCPUs (AMD EPYC)."]}